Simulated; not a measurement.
{"formula": "Ba2Zr3S8", "space_group": "C2/m", "property": "dielectric response", "method": {"name": "r²SCAN perturbation theory for the field, and r²SCAN+rVV10 finite displacements for the vibrations, at 0 K", "program": "dft"}, "notes": ["The indices and the reflectance, at normal incidence, hold well below the gap and above the vibrations, and the polarisability is by Clausius and Mossotti's relation. A single permittivity is a mean over directions, and the single index and the reflectance follow from the mean electronic permittivity. The principal indices are listed lowest first, and the birefringence is their spread.", "Tensors have x along a and y in the plane of a and b, and a Born tensor is that of the atom at its site's listed position, with a row for each direction of the field. An element's sites are numbered in the structure's order.", "The listed frequencies are harmonic, at Γ and transverse, with each degenerate set given once. Stability away from Γ wasn't calculated.", "The remaining notes are on the crystal's structure and ground state.", "The gap in r²SCAN+rVV10 is typically 20 to 30% too narrow, by our tests."], "values": {"static_permittivity": 20.3, "electronic_permittivity": 5.92, "ionic_permittivity": 14.4, "refractive_index": 2.43, "principal_refractive_indices": [2.232, 2.509, 2.549], "birefringence": 0.316, "reflectance_below_the_gap": 0.174, "electronic_polarisability_Å3_per_formula_unit": 52.8, "static_permittivity_tensor": [[12.4, 0, -3.6], [0, 25.7, 0], [-3.6, 0, 22.8]], "electronic_permittivity_tensor": [[5.05, 0, -0.29], [0, 6.5, 0], [-0.29, 0, 6.23]], "born_charges_e": [{"site": "Ba", "mean": 2.9, "tensor": [[3.94, 0, 0.56], [0, 2.22, 0], [0.81, 0, 2.54]]}, {"site": "Zr1", "mean": 5.41, "tensor": [[4.14, 0, -2.25], [0, 5.01, 0], [-2.91, 0, 7.08]]}, {"site": "Zr2", "mean": 4.79, "tensor": [[2.38, 0, -0.1], [0, 6.9, 0], [0.1, 0, 5.11]]}, {"site": "S1", "mean": -2.65, "tensor": [[-1.67, 0, 0.08], [0, -2.96, 0], [0.13, 0, -3.31]]}, {"site": "S2", "mean": -2.55, "tensor": [[-2.31, 0, 0.53], [0, -4.15, 0], [0.46, 0, -1.19]]}, {"site": "S3", "mean": -2.6, "tensor": [[-2.2, -0.69, 0.03], [-0.76, -2.26, 0.67], [-0.02, 0.47, -3.34]]}], "infrared_active_frequencies_cm-1": [66, 69, 90, 118, 119, 136, 163, 167, 168, 181, 209, 236, 249, 289, 290, 318, 322, 326], "permittivity_that_each_adds": [0.01, 0.08, 0.62, 0.76, 1.74, 3.72, 2.37, 1.7, 0.25, 0.87, 0.21, 0.33, 0.77, 0.21, 0.25, 0.02, 0.03, 0.42], "other_optical_frequencies_cm-1": [66, 78, 86, 90, 118, 143, 148, 193, 199, 202, 228, 236, 255, 290, 297, 297, 341, 352], "highest_polar_longitudinal_frequency_cm-1": 374}, "structure": {"cell": {"a": 14.863, "b": 7.653, "c": 6.583, "beta": 108.23}, "sites": [["Ba", "4i", 0.2637, 0, 0.8281], ["Zr", "2a", 0, 0, 0], ["Zr", "4h", 0, 0.2618, 0.5], ["S", "4i", 0.0994, 0, 0.3977], ["S", "4i", 0.39, 0, 0.5337], ["S", "8j", 0.1001, 0.2308, 0.8928]], "relaxed_in": "r²SCAN+rVV10", "starting_structure": "a calculated one from the Alexandria database"}, "ground_state": {"method": "r²SCAN+rVV10", "program": "dft", "energy_above_hull_meV_per_atom": 52, "magnetic_order": "none"}, "notes_on_the_results": {"notes": ["Of the 14.4 that the ions add to the mean permittivity, 3.72 comes from the vibration at 136 cm⁻¹ (kinetic energy 49% S and 41% Zr), 2.37 from that at 163 cm⁻¹ (70% S and 27% Zr) and 1.74 from that at 119 cm⁻¹ (72% Zr and 22% S). The lowest vibration that adds 0.1 or more is at 90 cm⁻¹ (39% Ba, 34% Zr and 27% S), and adds 0.62. The polar vibrations' mean frequency, weighted by what each adds and taken over inverse squares, is 145 cm⁻¹.", "The lowest optical vibration's kinetic energy is 48% Ba, 34% Zr and 17% S, and the highest one's 98% S.", "The structure's symmetry forbids piezoelectricity."], "on_the_method": {"known_error": "In our tests against measurements, in r²SCAN, electronic permittivities over 5, in transition metals' compounds, were typically 16% too high (12 crystals), and static ones from 20 to 40 were 16% off (20, mostly measured at room temperature)."}}, "run_times": {"this_property": ["r²SCAN+rVV10 finite-difference Γ-point phonons with their ground state (13 atoms, 48 k-points): 1.7 min on 16 vCPUs (AMD EPYC).", "r²SCAN DFPT permittivity and Born charges with their ground state (13 atoms, 48 k-points, further k-points of its own for the field's response): 30 s on 16 vCPUs (AMD EPYC).", "Together these used 35 vCPU-minutes."]}}